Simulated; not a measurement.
{"formula": "Sr2MgPtO6", "space_group": "R-3", "property": "relaxed structure and formation energy", "method": {"name": "r²SCAN", "program": "our DFT code", "known_error": "On oxides and halides in our tests, it missed measured formation enthalpies by 0.07 eV per atom and volumes by 1% on average. Its competing phases and elements may have used any of our builds. Put on one zero, their energies agreed within 0.13 meV per atom in nine of ten, but about one magnetic run in fifty ended in another state."}, "notes": ["A learned potential took the relaxation's first steps, and DFT finished it. No distortion of lower symmetry was looked for, except any that an order of spins or orbitals brings, so the crystal may be unstable against one.", "The values with spin–orbit coupling rest on a further run, with no atom moved and the spins started along c. All the others leave it out. In our tests on six compounds, our DFT code and VASP differed by 0.01 eV per atom on average in the coupling's effect on the formation energy.", "The hull is built from a list of measured and predicted phases of these elements, in the same method. Most of those were relaxed by a learned potential and then loosely by DFT, which in a few left the potential's cell as it was.", "In our tests the cohesive energies of 22 transition metals missed by 0.4 eV per atom on average, and a compound carries its elements' errors in proportion.", "The states at the Fermi level are averaged over about 0.1 eV.", "The formation energy is relative to fcc Sr (ferromagnetic in r²SCAN, unlike the real metal; the moments lower that metal by about 8 meV per Sr atom), hcp Mg, fcc Pt and O₂ molecules.", "Our list of phases has no other structure of this formula, so none was compared.", "Without a U, r²SCAN can turn an insulating oxide or halide with moments into a metal.", "The magnetic orders were compared without spin–orbit coupling, which is strong on Pt, and can change which is lowest.", "r²SCAN can give a metal moments that are too large, or that the real one lacks, and can choose the wrong order."], "caution": "Some of these results are doubtful; see the notes after them.", "values": {"formation_energy_eV_per_atom": -2.109, "energy_above_hull_meV_per_atom": 0, "cohesive_energy_eV_per_atom": 4.91, "band_gap_eV": 0.0, "states_at_fermi_level_per_eV_per_atom": 0.33, "unenhanced_sommerfeld_coefficient_mJ_per_K2_per_mol_of_atoms": 0.78, "density_g_per_cm3": 6.62, "volume_Å3_per_atom": 12.31, "magnetic_order": "ferromagnetic", "kind_of_order_is_decided_in_this_method": false, "net_moment_μB_per_formula_unit": 2.0, "formation_energy_with_spin_orbit_eV_per_atom": -2.13, "band_gap_with_spin_orbit_eV": 0.0, "states_at_fermi_level_with_spin_orbit_per_eV_per_atom": 0.39, "dimensions_of_bonding": 3, "is_polar": false, "nearest_neighbours_Å": {"Pt–O": 1.94, "Mg–O": 2.03, "Sr–O": 2.57}, "neighbours": {"Sr": "12 O at 2.57 to 3.04 Å [SrO₁₂ cuboctahedron]", "Mg": "6 O at 2.03 Å [MgO₆ octahedron]", "Pt": "6 O at 1.94 Å [PtO₆ octahedron]", "O": "1 Pt at 1.94 Å, 1 Mg at 2.03 Å and 4 Sr at 2.57 to 3.04 Å"}, "shortest_distances_of_other_pairs_Å": {"Sr–Mg": 3.39, "Sr–Pt": 3.39, "Sr–Sr": 3.95, "Mg–Pt": 3.95}, "lowest_mixture_of_other_formulas": [{"formula": "Sr3MgPtO6", "space_group": "R-3c", "share_of_atoms": 0.629, "formation_energy_eV_per_atom": -2.494, "structure_is_from": "the Materials Project"}, {"formula": "Sr2Pt3O9", "space_group": "I23", "share_of_atoms": 0.2, "formation_energy_eV_per_atom": -1.404, "structure_is_by_analogy": true}, {"formula": "O2", "space_group": "C2/m", "share_of_atoms": 0.086, "formation_energy_eV_per_atom": -0.028, "structure_is_from": "the Materials Project"}, {"formula": "MgO", "space_group": "Fm-3m", "share_of_atoms": 0.086, "formation_energy_eV_per_atom": -2.973, "structure_is_from": "the Materials Project"}], "energy_above_that_mixture_meV_per_atom": -3}, "structure": {"cell": {"a": 5.608, "c": 13.559}, "sites": [["Sr", "6c", 0, 0, 0.25], ["Mg", "3a", 0, 0, 0], ["Pt", "3b", 0, 0, 0.5], ["O", "18f", 0.0088, 0.4626, 0.2485]], "relaxed_in": "r²SCAN", "before_relaxation": {"source": "a calculated one from the Open Quantum Materials Database", "space_group": "R-3", "cell": {"a": 5.62, "c": 13.551}, "sites": [["Sr", "6c", 0, 0, 0.25], ["Mg", "3a", 0, 0, 0], ["Pt", "3b", 0, 0, 0.5], ["O", "18f", 0.0061, 0.4562, 0.2494]]}}, "notes_on_the_results": {"notes": ["Through its 12 O, Sr shares faces with 6 Sr, 4 Mg and 4 Pt, and corners with 12 Sr. Through its 6 O, Mg shares faces with 8 Sr, and corners with 6 Pt. Through its 6 O, Pt shares faces with 8 Sr, and corners with 6 Mg.", "The magnetic order is undecided, since the lowest states are too close to rank with confidence.", "By the formula's charges, its Pt has four 5d electrons, and in an octahedron spin–orbit coupling usually leaves such an ion with no moment (J = 0). So the real crystal may well have no moments on Pt, and no order of them. In our tests K₂OsBr₆ and Ba₂YIrO₆ kept their moments even with the coupling, though both are really non-magnetic (Warzanowski et al., doi:10.1103/PhysRevB.108.125120, 2023; and Hammerath et al., arXiv:1707.06027, 2017)."]}, "run_times": {"relaxation_and_ground_state": ["The learned potential PET-MAD, first guess at the structure, which DFT may not use (10 atoms): 14 s on 4 vCPUs (AMD EPYC).", "Our DFT code, r²SCAN single point, 4 runs (10 atoms): from 7 s (6×6×6 k-mesh, light settings) to 10 s (6×6×6 k-mesh, spin-polarised, light settings) on 4 vCPUs (AMD EPYC), summing to 34 s.", "Our DFT code, r²SCAN single point, 11 runs (spin-polarised): from 7 s (10 atoms, 162 k-points, light settings) to 35 s (40 atoms, 196 k-points) on 16 vCPUs (AMD EPYC), summing to 2.7 min.", "Our DFT code, r²SCAN relaxation, 3 runs (spin-polarised): from 14 s (10 atoms, 7×7×7 k-mesh, 5 steps) to 1.7 min (20 atoms, 392 k-points, 12 steps) on 16 vCPUs (AMD EPYC), summing to 3.1 min.", "Our DFT code, r²SCAN single point (20 atoms, 32 k-points, spin-polarised): 7 s on 16 vCPUs (AMD EPYC).", "Our DFT code, r²SCAN relaxation, 2 runs (20 atoms, spin-polarised): 56 s (405 k-points, 2 steps) and 2.5 min (168 k-points, 14 steps) on 16 vCPUs (AMD EPYC).", "Our DFT code, r²SCAN single point with band energies, 2 runs (10 atoms, 784 k-points, spin-polarised): 12 s (bands at 7 k-points) and 19 s (bands at 294 k-points) on 16 vCPUs (AMD EPYC).", "Our DFT code, r²SCAN single point with density of states (10 atoms, 162 k-points, 1,296-point k-mesh for the density of states, spin-polarised): 12 s on 16 vCPUs (AMD EPYC).", "Our DFT code, r²SCAN+SOC single point with density of states (10 atoms, 162 k-points, 1,296-point k-mesh for the density of states): 56 s on 16 vCPUs (AMD EPYC).", "Together these used 3.0 vCPU-hours."]}}